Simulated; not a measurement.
{"step": "Al(N(CH3)2)3* + ScCl3* → Al(N(CH3)2)3Cl* + ScCl2*", "face": "Al₃Sc(111)", "about": "Part of a network of reactions for the thermal atomic layer deposition of Al3Sc on itself. The slab was cut from the crystal at rev-vdW-DF2's lattice (a = 4.094 Å), and is 7.3 Å thick, with its lowest 50% of atoms held and Al and Sc outermost. In rev-vdW-DF2 it had the lowest surface energy of 9 endings of 5 low-index faces that aren't polar, each in its smallest cell, at chemical potentials midway between those of the film's equilibria with its two neighbouring solids. In rev-vdW-DF2's tests of this slab with Cl, CO and an adatom, a finer k-mesh than the energies' moved an energy of adsorption by up to 0.03 eV (2.3%), a wider cell (where the site was the same) by 0.04 eV (2.8%), and more held layers by 0.11 eV (7.6%), where the percentages are of those energies' mean size.", "method": "Plane-wave PAW DFT in our DFT code. rev-vdW-DF2 made the structures and vibrations, from starts that learned potentials proposed, and r²SCAN+rVV10, optB88-vdW and RPBE are single points on those structures. optB88-vdW is close kin to rev-vdW-DF2, so their agreement shows little, and RPBE has no dispersion, so it binds large fragments too weakly. A star marks what is adsorbed. Each fragment is alone in its cell on a clean face, where a film that grows is crowded and rough. Energies are electronic, with no zero-point energy unless they say so. The slab is Al84Sc28, with its lowest 56 atoms held, in a cell of 2.03 nm² by 27.5 Å, with a dipole correction. Its k-mesh is 2×2 shifted for structures and 2×2 shifted for energies, which are extrapolated from a Gaussian smearing of 0.2 eV. Each energy had a search for lower electronic states. rev-vdW-DF2's also tested for a magnet, and the other methods have spin only where it found one. Wavenumbers are with the slab held still, so by the reduced mass the stretch of a bond to one of its atoms is too low, by up to about half where that atom is much the lighter. Reactants and products are each at their lowest found, and apart, from runs that aren't among those timed here. For a metal complex that any cycle doses, a whole silane, H2, O2, O3 and N2O, that is only among the forms in which it lands from the gas. Atoms count as bonded within 1.22 times the sum of their covalent radii plus 0.1 Å, and hollows of different stacking aren't told apart.", "search": "The learned potential PET-MAD began 18 scans and 40 guesses with the bonds half made, and refined the lowest, which it also tried at 24 other places. Another learned potential climbed from 32 copies of the lowest tops. DFT tried 3 of the lowest paths, and a lower one may exist. Moves between sites and conformers are taken to be faster than the step. One calculator jumped between all these structures, which is the likely cause of any warning on its trajectory's energy.", "known_errors": ["Against 15 barriers of small molecules on Ru, Rh, Ir and NiAl, derived from measurements (three are those of functionals that match molecular beams, one of them RPBE), the mean absolute error was 0.41 eV (46% of the mean size) in rev-vdW-DF2, 0.50 (55%) in r²SCAN+rVV10, 0.35 (39%) in optB88-vdW and 0.16 (18%) in RPBE. On average rev-vdW-DF2 put the 7 from the gas 0.56 eV (77%) too low, the 5 splittings on the surface 0.29 eV (31%) too low and the 3 recombinations 0.28 eV (22%) too high. In rev-vdW-DF2, 29 differences between them of over 0.2 eV (0.87 on average) were 58% off, and 86% had the right sign. So rev-vdW-DF2 missed our pass mark (0.2 eV and 25%, with differences under 50% off and 85% right in sign). RPBE met it. Trends between faces are barely tested. No measured case had a halogen, a precursor or a large ligand, or was on Mo or a silicide.", "In all 26 whole reactions that were checked against tabulated enthalpies (of metal halides, carbonyls and RuO₄), all four methods put the way from the gaseous precursor to the film too far uphill, by a mean 1.6 to 1.9 eV a molecule (47% to 57% of the mean size). Their spread doesn't show this error, and how it's shared among the steps is unknown.", "A random 162 steps were searched again on PET-MAD alone, about three times as hard and from another seed. In rev-vdW-DF2 its top was over 0.1 eV lower (about 14% of a typical barrier) in 24, and that much higher in 11. Only 10 of the lower ones were converged saddles that lead to the products, and those were at most 0.5 eV lower.", "As a test of the program alone, VASP made r²SCAN+rVV10 single points on the same structures for 1099 steps of smaller fragments without spin. Its barriers differed from our DFT code's by a mean 0.004 eV (0.6% of their mean size), and by at most 0.03."], "outcome": "The top is a saddle that was converged on DFT's forces, with a negative curvature along its mode. DFT relaxations from its two sides gave the structures before and after it. Those could stop at 0.05 eV/Å, so either may be a shelf and no true minimum.", "top_above_the_reactants_eV": {"r²SCAN+rVV10": 1.3, "optB88-vdW": 1.26, "RPBE": 1.37}, "reaction_energy_eV": {"rev-vdW-DF2": 0.64, "r²SCAN+rVV10": 0.65, "optB88-vdW": 0.62, "RPBE": 0.97, "range": "0.35 eV, 49% of their mean size (0.03 eV without RPBE)", "signs": "agree"}, "rates": {"about": "By transition-state theory, at kT/h over the highest in free energy of the top and the two sides, with no tunnelling, diffusion or count of equivalent paths. Where two fragments meet, a constant is per site, and is to be multiplied by both coverages. The adsorbate's atoms vibrate harmonically on a rigid slab, with imaginary modes and those under 50 cm⁻¹ raised to that, which understates the entropy of what is loosely bound.", "°C": [200, 300, 400], "forward": {"rev-vdW-DF2_zero_point_change_to_the_top_eV": 0.03, "rev-vdW-DF2_prefactor_over_the_top_at_300_°C_per_s": "1.3e+12", "log10_rate_constant_per_s": {"rev-vdW-DF2": [-1.5, 0.9, 2.6], "r²SCAN+rVV10": [-2.1, 0.4, 2.1], "optB88-vdW": [-1.6, 0.8, 2.5], "RPBE": [-2.8, -0.2, 1.6], "range": [1.3, 1.1, 1.0], "range_without_RPBE": [0.6, 0.5, 0.5]}}, "backward": {"rev-vdW-DF2_zero_point_change_to_the_top_eV": -0.07, "rev-vdW-DF2_prefactor_over_the_top_at_300_°C_per_s": "1.8e+14", "log10_rate_constant_per_s": {"rev-vdW-DF2": [8.4, 9.5, 10.3], "r²SCAN+rVV10": [7.9, 9.1, 10.0], "optB88-vdW": [8.0, 9.2, 10.0], "RPBE": [10.7, 11.4, 11.9], "range": [2.8, 2.3, 1.9], "range_without_RPBE": [0.5, 0.4, 0.3]}}}, "in_rev-vdW-DF2": {"apart": {"Al(N(CH3)2)3*": "Al to 2 Al and 1 Sc; N to 1 Sc; N to 1 Al", "ScCl3*": "Sc to 3 Al; Cl to 1 Sc (×3)", "Al(N(CH3)2)3Cl*": "N to 1 Al (×3)", "ScCl2*": "Sc to 3 Al and 2 Sc; Cl to 1 Sc (×2)"}, "along_the_path": {"before": {"eV_against_the_top_on_the_structures_mesh": -1.11, "parting_Sc29–Cl30_Å": 2.47, "forming_Al1–Cl30_Å": 4.82, "bonded": "Al to 2 Al and 1 Sc; N to 1 Al; N to 1 Sc; Sc to 3 Al and 2 Sc; Cl to 1 Sc (×3)"}, "top": {"eV_against_the_top_on_the_structures_mesh": 0.0, "parting_Sc29–Cl30_Å": 4.26, "forming_Al1–Cl30_Å": 2.73, "bonded": "Al to 1 Al and 1 Sc; N to 1 Al; N to 1 Sc; Sc to 3 Al and 2 Sc; Cl to 1 Al and 1 Sc; Cl to 1 Sc (×2)"}, "after": {"eV_against_the_top_on_the_structures_mesh": -0.23, "parting_Sc29–Cl30_Å": 4.6, "forming_Al1–Cl30_Å": 2.22, "bonded": "N to 1 Al; N to 1 Sc; Sc to 3 Al and 2 Sc; Cl to 1 Al; Cl to 1 Sc (×2)"}}, "at_the_top": {"bonds_to_the_slab_Å": {"Al1–Al(s)": [3.11], "Al1–Sc(s)": [3.35], "N6–Al(s)": [2.07], "N15–Sc(s)": [2.41], "Sc29–Al(s)": [2.7, 2.9, 2.91], "Sc29–Sc(s)": [3.58, 3.59], "Cl30–Sc(s)": [2.62], "Cl30–Al(s)": [2.64], "Cl31–Sc(s)": [2.65], "Cl32–Sc(s)": [2.67]}, "own_bonds_Å": {"Al1–N6": 1.94, "C2–N6": 1.48, "N6–C7": 1.49, "Al1–N15": 1.91, "C11–N15": 1.49, "N15–C16": 1.48, "Al1–N24": 1.82, "C20–N24": 1.45, "N24–C25": 1.46, "Al1–Cl30": 2.73, "Sc29–Cl31": 2.46, "Sc29–Cl32": 2.45}, "bader_charge_e": -1.16, "bader_charges_e": {"Al1": 2.29, "C2": 0.28, "N6": -1.5, "C7": 0.27, "C11": 0.27, "N15": -1.39, "C16": 0.29, "C20": 0.36, "N24": -1.39, "C25": 0.35, "Sc29": 1.41, "Cl30": -0.85, "Cl31": -0.75, "Cl32": -0.74}, "work_function_eV": {"clean": 4.43, "with_it": 3.95}, "d_band_centre_of_the_bonded_atoms_when_clean_eV": 1.96, "largest_move_of_a_slab_atom_Å": 0.36, "wavenumbers_cm-1": "70i 53 61 62 65 66 78 81 82 91 113 116 123 137 139 142 170 180 195 203 204 207 210 221 223 239 243 252 275 289 293 309 313 332 346 383 386 435 467 516 572 618 873 874 971 999 1003 1051 1060 1066 1071 1076 1081 1118 1124 1126 1139 1191 1192 1248 1368 1380 1391 1396 1404 1410 1412 1418 1423 1426 1428 1435 1441 1444 1451 1454 1456 1469 2836 2843 2850 2875 2875 2881 2884 2899 2928 2940 2942 2952 2973 3008 3018 3028 3037 3037", "structure_Å": "Al1 0.00 0.00 2.86; C2 -0.96 -2.71 2.86; H3 -1.72 -3.44 2.50; H4 0.03 -3.02 2.50; H5 -0.96 -2.76 3.96; N6 -1.31 -1.35 2.40; C7 -2.60 -1.01 3.07; H8 -3.34 -1.80 2.87; H9 -3.01 -0.07 2.68; H10 -2.45 -0.93 4.16; C11 0.63 2.68 2.91; H12 0.53 3.69 2.46; H13 0.65 2.81 4.01; H14 1.60 2.27 2.60; N15 -0.50 1.81 2.49; C16 -1.74 2.38 3.07; H17 -1.75 2.32 4.18; H18 -2.63 1.87 2.69; H19 -1.82 3.44 2.79; C20 0.35 0.76 5.64; H21 -0.09 0.30 6.54; H22 -0.32 1.57 5.33; H23 1.32 1.20 5.94; N24 0.50 -0.24 4.59; C25 1.24 -1.37 5.12; H26 2.27 -1.08 5.44; H27 0.74 -1.79 6.02; H28 1.35 -2.19 4.40; Sc29 6.05 0.73 1.95; Cl30 2.29 -1.28 2.11; Cl31 8.31 0.04 2.64; Cl32 4.96 2.80 2.65; Sc(s) -0.75 1.72 0.09; Al(s) -1.40 -1.17 0.34; Sc(s) 4.76 3.50 0.08; Sc(s) 8.99 -0.19 0.09; Al(s) 4.12 0.74 -0.23; Al(s) 7.01 1.82 -0.33; Al(s) 6.31 -1.27 -0.14; Sc(s) 3.56 -2.09 -0.03; Al(s) 1.37 -0.08 -0.06"}}, "notes": ["Whatever has over nine atoms other than H is in a wider cell than the rest. Each energy is taken against its own cell's clean slab."], "run_times": ["a search for a fragment's poses with the learned potential PET-MAD (140 atoms): 1,860 s on 16 vCPUs (Intel Xeon).", "a search for a step's saddles with the learned potential PET-MAD (144 atoms): 4,763 s on 16 vCPUs (Intel Xeon).", "rev-vdW-DF2 search for a saddle and its ends in our DFT code, with the learned potential PET-MAD choosing the steps, 2 runs (144 atoms): 2,392 to 2,459 s each on 16 vCPUs (Intel Xeon).", "rev-vdW-DF2 relaxation of a slab in our DFT code (112 atoms): 53 s on 16 vCPUs (AMD EPYC).", "rev-vdW-DF2 single point on a slab in our DFT code, with a search for lower electronic states, 3 runs (112 to 144 atoms): 47 to 405 s each on 16 vCPUs (AMD EPYC).", "r²SCAN+rVV10 single point on a slab in our DFT code, with a search for lower electronic states, 2 runs (112 to 144 atoms): 153 to 329 s each on 16 vCPUs (AMD EPYC, Intel Xeon).", "optB88-vdW single point on a slab in our DFT code, with a search for lower electronic states, 2 runs (112 to 144 atoms): 37 to 82 s each on 16 vCPUs (AMD EPYC).", "RPBE single point on a slab in our DFT code, with a search for lower electronic states, 2 runs (112 to 144 atoms): 37 to 112 s each on 16 vCPUs (AMD EPYC, Intel Xeon).", "searches for saddles and their ends with a learned potential, and not DFT (144 atoms): 32 s on one shared H100.", "rev-vdW-DF2 force constants of an adsorbate by finite differences in our DFT code, 6 runs (144 atoms): 756 to 2,396 s each on 16 vCPUs (AMD EPYC, Intel Xeon)."]}